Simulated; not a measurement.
{"formula": "Cu2CdO4", "space_group": "I4_1/a", "property": "vacancy", "of": {"defect": "Cd vacancy", "charge": 0}, "method": {"name": "r²SCAN supercell, relaxed in a fixed cell", "program": "dft", "known_error": "In 25 pure metals the vacancy's energy was 0.3 eV from the measured one on average and up to 1.1 eV off, and five vacancies other than O's in compounds with a gap were 0.2 to 1.1 eV too low; no alloy or metallic compound was checked, and of magnetic compounds only two oxides, whose O vacancies were 0.3 and 0.9 eV too high."}, "notes": ["It is in a supercell of 84 atoms that repeats every 10.1 Å.", "In the compound the chemical potential of Cd is at most its element's, and wherever it is lower, the vacancy costs less by as much.", "Only the neutral defect was calculated, though in a crystal with a gap a charged one may cost less.", "The remaining notes are on the crystal's structure and ground state.", "The gap of an oxide of Zn, Cd, In or tetravalent Sn in r²SCAN is often half the real one."], "caution": "Some of these results are doubtful; see the notes after them.", "structure": {"origin_choice": 2, "cell": {"a": 5.648, "c": 9.355}, "sites": [["Cu", "8c", 0, 0, 0], ["Cd", "4b", 0, 0.25, 0.625], ["O", "16f", 0.1422, 0.0284, 0.8251]], "relaxed_in": "r²SCAN", "starting_structure": "a calculated one from the Materials Project"}, "values": {"formation_energy_with_its_atom_put_in_its_element_eV": 6.27, "the_same_with_no_atom_moved_eV": 6.56, "element_as": "hcp Cd (space group P6_3/mmc)", "change_of_net_moment_muB": 2.0}, "ground_state": {"method": "r²SCAN", "program": "dft", "energy_above_hull_meV_per_atom": 0, "magnetic_order": "none"}, "notes_on_the_results": {"notes": ["Relaxing moves the nearest atoms: 8 O by 0.06 to 0.18 Å outwards.", "The crystal's gap in r²SCAN is 0.60 eV, and the vacancy leaves 2.0 empty states about 0.1 eV above the valence band.", "Many real oxides, nitrides and halides trap a hole on one or two anions beside a cation's vacancy, and a functional without exact exchange tends to spread it. So such a vacancy's empty levels may lie much deeper in the gap, and nothing here shows that it is a shallow acceptor.", "A learned potential (PET-OMat) gave DFT its first guess, and found no other low minimum by pushing the atoms around this vacancy. Four further starting structures for DFT had a new bond between two of the vacancy's anions. Those gave no clearly lower form. Also relaxed: the same site from a starting structure with bonded anions, 0.90 eV higher (its largest move is O's 0.66 Å and its shortest new contact is O–O at 1.40 Å); the same site from a starting structure with bonded anions, 1.13 eV higher (its largest move is O's 1.50 Å and its shortest new contact is O–O at 1.38 Å); the same site from a starting structure with bonded anions, 1.49 eV higher (its largest move is O's 0.83 Å and its shortest new contact is O–O at 1.39 Å); the same site from a starting structure with bonded anions, 1.64 eV higher."]}, "run_times": {"this_property": ["The learned potential PET-OMat, relaxations of a supercell with a vacancy (83 atoms, 1 defect position): 41 s on 16 vCPUs (Intel Xeon).", "r²SCAN relaxation in a fixed cell, 8 runs (12 k-points): from 35 s (84 atoms, 5 steps) to 3.5 min (83 atoms, spin-polarised, 8 steps) on 16 vCPUs, summing to 13 min.", "r²SCAN single point, 14 runs (83 atoms, spin-polarised): from 49 s (12 k-points) to 2.4 min (48 k-points) on 16 vCPUs, summing to 25 min.", "r²SCAN single point, 2 runs (14 atoms): 23 s (72 k-points) and 26 s (288 k-points) on 4 vCPUs.", "Together these used 10 vCPU-hours.", "Its runs, timed or not, include those on the perfect crystal, but not any shared ones behind its element's energy."]}}